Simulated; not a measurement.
{"formula": "FrMnMo2O8", "space_group": "C2/m", "property": "refractive index and optical absorption", "method": {"name": "r²SCAN+U by independent particles, moved to HSE06's gap, without excitons, local fields, phonons or spin–orbit coupling", "program": "dft", "known_error": "We have no test on magnets, and in our tests on 54 other crystals with direct gaps over 1.2 eV, it missed the refractive index measured below the gap by 3% on average."}, "notes": ["In a magnet one shift for all transitions is crude, and those within an ion's own shell, which colour many such crystals, are missing.", "The onsets share the error of HSE06's gap. In our tests on 44 magnetic insulators of 3d metals, HSE06 missed the measured gap, mostly an edge of absorption, by 0.7 eV on average, and was usually too wide.", "The remaining notes are on the crystal's structure and ground state.", "Nearly all the compounds of Fr from which the hull is built are copies of like elements' compounds, so a missing competing phase is likelier than usual.", "In our tests on oxides, the gap in r²SCAN with a U missed measured ones by 0.5 eV on average, and was about as often too wide as too narrow.", "r²SCAN+U can choose the wrong magnetic order, or give one to a crystal that really has none."], "values": {"refractive_index_at_long_wavelengths": 1.83, "electronic_permittivity": 3.36, "refractive_index_at_589_nm": 1.87, "refractive_index_at_589_nm_by_polarisation": {"at 11° from a": 1.84, "at 10° from c": 1.89, "along b": 1.89}, "birefringence_at_long_wavelengths": 0.046, "birefringence_at_589_nm": 0.051, "abbe_number": 27, "onset_of_direct_absorption_at_1_per_μm_eV": 4.25, "onset_above_band_gap_eV": 1.08, "onset_of_direct_absorption_at_10_per_μm_eV": 4.46, "direct_absorption_at_589_nm_per_μm": 0, "efficiency_of_an_ideal_solar_cell_0.5_μm_thick_by_direct_absorption_percent": 0.1}, "structure": {"cell": {"a": 9.719, "b": 5.662, "c": 8.607, "beta": 91}, "sites": [["Fr", "2a", 0, 0, 0], ["Mn", "2c", 0, 0, 0.5], ["Mo", "4i", 0.3639, 0, 0.686], ["O", "4i", 0.2161, 0, 0.5698], ["O", "4i", 0.3212, 0, 0.88], ["O", "8j", 0.0343, 0.2388, 0.3471]], "relaxed_in": "r²SCAN+U (U = 1.7 eV on Mn and 2.7 eV on Mo)", "starting_structure": "a guess, made by putting other elements into another crystal's structure, with its cell estimated from like compounds, by learned potentials and a fit to DFT's volumes"}, "ground_state": {"method": "r²SCAN+U", "program": "dft", "energy_above_hull_meV_per_atom": 3, "magnetic_order": "antiferromagnetic"}, "notes_on_the_results": {"notes": ["Every transition is moved up by 1.43 eV, which makes the least direct gap 3.19 eV, as in HSE06. The band gap in HSE06 is 3.16 eV, and without phonons nothing is absorbed between the two.", "The transition across r²SCAN+U's least direct gap is forbidden or nearly so: its Kane energy 2|p|²/m is under 0.01 eV. The first transition at that point whose mean Kane energy is 1 eV or more lies 2.78 eV higher.", "Direct absorption that is under 1 per μm, but can still matter in a thick piece, begins at the least direct gap of 3.19 eV.", "Some polarisation reaches 1 per μm at 4.20 eV, and at 4.74 eV all of them do, a spread of 0.54 eV. The first polarisation lies at 45° from b and the last at 18° from c, 84° apart.", "Up to 10 eV, the mean ε₂, smoothed by 0.1 eV, has peaks of 0.99 at 4.6 eV, 0.78 at 5.4 eV, 4.7 at 7.1 eV and 3.1 at 8.9 eV.", "Sunlight (AM1.5G) offers 1.2 mA/cm² above the band gap of 3.16 eV, of which a film 500 nm thick on a mirror, with no reflection at its front, absorbs 0.0. With only the radiative loss of a perfect absorber with that gap, a film's efficiency would be 0.1%."]}, "run_times": {"this_property": ["HSE06 single point with band energies (24 atoms, 8 k-points, bands at 4 k-points, spin-polarised): 58 s on 32 vCPUs (Intel Xeon).", "r²SCAN+U single point with independent-particle optics, 2 runs (24 atoms, 96 k-points, spin-polarised): 96 s (1 k-point for the optics, 69 empty bands) and 88 min (122 empty bands, k·p interpolation between the k-points) on 16 vCPUs (Intel Xeon).", "Together these used 24 vCPU-hours."]}}